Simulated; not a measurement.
{"formula": "Bi2TeSeI2", "space_group": "Pm", "property": "effective masses", "method": {"name": "r²SCAN+rVV10 without spin–orbit coupling or phonons, as the bare bands' conductivity masses, averaged over each edge's carriers at 300 K", "program": "The DFT code and BoltzTraP2 26.3.1", "known_error": "In our tests on two lead chalcogenides, of whose gaps spin–orbit coupling takes much, masses without it were about four times the measured ones or more."}, "notes": ["The layers lie in the bc plane.", "A carrier's mass is the harmonic mean over directions.", "The distance to the next band is the least at one k-point, among the states within 0.1 eV of the edge.", "Coordinates of k are in the reciprocal axes of the conventional cell.", "The remaining notes are on the crystal's structure and ground state.", "Without spin–orbit coupling, the gap in r²SCAN+rVV10 of a compound of Pb, Bi or Po can be far wider than the real one, as it is in PbTe and Bi₂Te₃.", "With spin–orbit coupling a gap in r²SCAN+rVV10 is usually too narrow, so it needn't be nearer the real one than the gap without."], "caution": "Some of these results are doubtful; see the notes after them.", "values": {"electron_mass_mₑ": 0.28, "electron_masses_by_direction_mₑ": {"along b": 0.19, "at 9° from c": 0.23, "at 9° from the normal to the bc plane": 1.1}, "electron_mass_within_layers_mₑ": 0.21, "electron_density_of_states_mass_mₑ": 0.33, "effective_density_of_conduction_states_at_300_K_per_cm3": 4.9e+18, "conduction_bottom_at": "zone-boundary point k = (0.5, 0, 0)", "distance_to_the_next_conduction_band_eV": 0.53, "hole_mass_mₑ": 1.4, "hole_masses_by_direction_mₑ": {"at 5° from c": 1.1, "along b": 1.3, "at 5° from the normal to the bc plane": 2.2}, "hole_mass_within_layers_mₑ": 1.2, "hole_density_of_states_mass_mₑ": 2.9, "effective_density_of_valence_states_at_300_K_per_cm3": 1.2e+20, "valence_top_at": "near k = (0.13, 0.02, −0.37)", "distance_to_the_next_valence_band_eV": 0.26}, "structure": {"cell": {"a": 6.876, "b": 4.287, "c": 7.598, "beta": 90.78}, "sites": [["Bi", "1a", 0, 0, 0], ["Bi", "1b", 0.0327, 0.5, 0.4473], ["Te", "1a", 0.2937, 0, 0.2986], ["Se", "1b", 0.7816, 0.5, 0.1493], ["I", "1a", 0.7398, 0, 0.6328], ["I", "1b", 0.2891, 0.5, 0.8162]], "relaxed_in": "r²SCAN+rVV10", "starting_structure": "a calculated one from the Open Quantum Materials Database"}, "ground_state": {"method": "r²SCAN+rVV10", "program": "dft", "energy_above_hull_meV_per_atom": 12, "magnetic_order": "none"}, "notes_on_the_results": {"notes": ["Spin–orbit coupling, which is left out, takes much of HSE06's gap, so the real masses may be far from these, and even several times lighter."]}, "run_times": {"this_property": ["r²SCAN+rVV10 single point with band energies, 3 runs (6 atoms, 48 k-points): from 11 s (bands at 1 k-point) to 26 s (bands at 71 k-points) on 4 vCPUs (Intel Xeon), summing to 61 s.", "r²SCAN+rVV10 single point with band energies, 4 runs (6 atoms, 48 k-points): from 14 s (bands at 289 k-points) to 27 s (bands at 320 k-points) on 16 vCPUs (Intel Xeon), summing to 89 s.", "BoltzTraP2, band interpolation and Boltzmann transport (6 atoms, 3 bands, 663 irreducible k-points): 27 s on 4 vCPUs (AMD EPYC).", "Together these used 30 vCPU-minutes."]}}